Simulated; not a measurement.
{"formula": "AgBiMo4O14", "space_group": "I4", "property": "piezoelectric response", "method": {"name": "r²SCAN, from the Berry phases and stresses of strained cells, the Born charges and the vibrations at Γ, at 0 K", "program": "dft", "known_error": "In our tests of r²SCAN on three crystals like wurtzite, d₃₃ was 2 to 20% from the measured one, and a soft crystal's coefficients, or those whose electrons' and atoms' parts largely cancel, can be much further off."}, "notes": ["The values leave out spin–orbit coupling.", "The remaining notes are on the crystal's structure and ground state.", "r²SCAN puts Cu's and Ag's filled d levels too high, so such a compound's gap is typically 0.8 to 1.5 eV too narrow, and can close.", "With spin–orbit coupling a gap in r²SCAN is usually too narrow, so it needn't be nearer the real one than the gap without."], "caution": "Some of these results are doubtful; see the notes after them.", "structure": {"cell": {"a": 8.939, "c": 8.26}, "sites": [["Ag", "2a", 0, 0, 0.0025], ["Bi", "2a", 0, 0, 0.4089], ["Mo", "8c", 0.1226, 0.3333, 0.7178], ["O", "4b", 0, 0.5, 0.1828], ["O", "8c", 0.0656, 0.2449, 0.8917], ["O", "8c", 0.1039, 0.2095, 0.5556], ["O", "8c", 0.1097, 0.8091, 0.2365]], "relaxed_in": "r²SCAN", "starting_structure": "a calculated one from the Open Quantum Materials Database"}, "values": {"largest_longitudinal_e_C_per_m2": null, "largest_longitudinal_d_pC_per_N": null, "largest_shear_d_pC_per_N": null, "size_of_hydrostatic_d_pC_per_N": null, "largest_longitudinal_g_mV_m_per_N": null, "largest_thickness_coupling_k2_percent": null, "largest_shear_thickness_coupling_k2_percent": null, "largest_clamped_film_e31f_C_per_m2": null, "largest_harvesting_figure_GPa": null, "e_C_per_m2": null, "d_pC_per_N": null}, "ground_state": {"method": "r²SCAN", "program": "dft", "energy_above_hull_meV_per_atom": 45, "magnetic_order": "none"}, "notes_on_the_results": {"notes": ["No reliable coefficients were found. The lowest vibration at Γ has a frequency of 21i cm⁻¹, which is within its error of zero, so the calculation can't tell whether the crystal would distort. That vibration's kinetic energy is 67% O and 33% Mo."]}, "run_times": {"this_property": ["r²SCAN DFPT Γ-point phonons, permittivity and Born charges with their ground state (20 atoms, 45 k-points, further k-points of its own for the field's response): 43 s on 16 vCPUs (AMD EPYC)."]}}